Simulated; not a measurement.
{"defect": "Nb in place of Al", "place": "2.4 Å from the electrode's outer plane at interface 1", "stack": "amorphous Al₂O₃ between Mo(110) electrodes", "series": ["Nb in place of the oxide's cation, in a stack of amorphous Al₂O₃ between Mo(110) electrodes, by its depth", "Impurities in place of the oxide's cation at interface 1, in a stack of amorphous Al₂O₃ between Mo(110) electrodes, by the element", "Nb in place of the oxide's cation at the interface, for amorphous Al₂O₃ between electrodes, by the electrode"], "model": "The clean cell has 245 atoms and an area of 112 Å², with sides of 10.3 and 10.9 Å. It repeats the electrode and the oxide with no vacuum, so it's a shorted capacitor with two interfaces, whose outer planes of metal are 18.4 Å apart. The electrode is 5 atomic planes of bcc Mo(110). It has r²SCAN's lattice. The oxide has its exact formula, with no further oxygen for the electrode. So thin a glass lies partly in layers along the electrodes. The learned potential PET-MAD melted the oxide and cooled it over 19 ps to its bulk's density, with springs that kept the electrode whole and the layers from mixing. r²SCAN took the lowest of 3 such stacks, moved oxygen between its faces and its middle to let out a frozen charge, tried 56 local disturbances on it (none of the last round lowered it by over 0.06 eV), and relaxed its atoms and period. It is one model, and a real interface has many structures. A barrier comes from a straight line through the oxide's inner potentials, extended towards the metal, though in a glass they can bend. ", "method": "Plane-wave PAW DFT, with waves that fade out about a cutoff of 510 eV and end at 561, a shifted 2×2×1 k-mesh and 0.2 eV of Gaussian smearing, extrapolated to none. The meta-GGA r²SCAN relaxed all the atoms. The screened hybrid HSE06, the meta-GGA LAK and the GGA PBEsol are single points on its structures. Each functional's last run had a search for lower electronic states, and a free spin unless a note says otherwise. A hybrid gives the oxide the widest gap of these, and is the least suited to the metal. The learned potential PET-MAD relaxed 12 starts at this site. r²SCAN relaxed 3 of the resulting forms. Before r²SCAN's lowest form was chosen, another learned potential relaxed 64 distortions of the best so far, and r²SCAN relaxed 3 of the new forms that it gave. The lattice is the clean stack's. Every formation energy includes r²SCAN's step to a 4×4×1 mesh, which is −0.00 eV. The oxide's band edges are its bulk's in the same functional, lined up by the potential at its inner atoms. A glass's lie in the tails of its bands. The cell is neutral, so any charge on the defect comes from the electrodes, whose Fermi level sets it. Every value is for this cell's 8.9 × 10¹³ defects per cm², with no correction to a lone defect. Inside the oxide that density favours smaller charges, lowers a positive defect's levels and raises a negative one's. No value has vibrations or temperature.", "known_errors": "Against 10 measured barriers for electrons, in stacks with stoichiometric interfaces, HSE06 was 1.34 eV off on average (42% of their size), mostly too low. That failed our check, as it did no better between like cases than predicting no change. Against 8 measured barriers for electrons, in stacks with oxidised interfaces, HSE06 was 0.80 eV off on average (25% of their size), mostly too low. That failed our check, as it did no better between like cases than predicting no change. A defect's shift of the barrier had the measured sign in 9 of 9 cases in HSE06, as a median over sites, though 7 of those medians were under 0.1 eV. No formation energy or size of a shift was checked. Where this model's barriers differ from a real gate's, a defect inside the oxide can take another charge there, and its energy differs by about its charge times that. In r²SCAN, doubling the cell's area (at one k-point) lowered the formation energies of charged defects inside the oxide by 0.07 to 0.21 eV in HfO₂ (four cases, averaging 3.5% of their mean size) and by 0.4 to 0.5 eV in SiO₂ (three, 23%). It moved two in amorphous Al₂O₃ by −0.1 and +0.7 eV, the second of which had rebuilt the small cell's glass, and two at an interface by up to 0.06 eV. A harder search, from other random starts, agreed within 0.02 eV in 22 of 23 sampled cases, and lowered one O vacancy in a glass by 1.4 eV (23%). Both used only PET-MAD. Further starts from another learned potential lowered 5 of 50 cases by over 0.1 eV, by a median of 0.4 eV (19%) and up to 4.8, and the method says whether this case had those. No search annealed, so a lower form can still be missed, above all in a glass.", "notes": ["In r²SCAN O84 has left its site, 1.4 Å from the electrode's outer plane at interface 1, for a place 2.0 Å away and 2.2 Å from the electrode's outer plane at interface 1. So the values are of the defect together with that rearrangement.", "In r²SCAN the bonding also changed over 5 Å from the defect (O99–Al159, O98–Al203, Al135–O198 and O161–Al215), which is particular to this model, and the bands' shifts include that dipole. Atoms there moved by up to 1.1 Å, so in another cell the energy could differ by half an eV or more.", "So the bands' shifts may include about that much of the stack's own rearrangement."], "conventions": "A formation energy exchanges atoms with bcc Nb and fcc Al. A solid element has its r²SCAN structure and no spin, and a hybrid's energy for a metal is a doubtful zero. Edges and peaks count from the Fermi level, and the near atoms' places from the defect, with z rising through the oxide from interface 1 to 2. The barrier runs from the Fermi level to the oxide's conduction edge. The bands' shift fades towards a far electrode because the two are shorted. The barrier's shift follows that of the bands back to the nearer interface, and a positive one raises the electrode's effective work function. A peak is one in the density of Kohn–Sham states on the oxide's atoms near the defect, between −5 and +2.8 eV, and isn't a charge transition level. An orbital of both spins that lay wholly on those atoms would count as two states.", "the_site_in_the_clean_stack_in_r²SCAN": [{"atom": "Al180", "bonds_angstrom": ["O 1.72", "O 1.76", "O 1.77", "O 1.79"], "bader_charge": 2.58}], "formation_energy_eV": {"HSE06": 0.84, "LAK": 0.83, "r²SCAN": 0.86, "PBEsol": 0.79}, "electron_barrier_of_the_clean_interface_eV": {"HSE06": 1.88, "LAK": 1.63, "r²SCAN": 1.53, "PBEsol": 1.1}, "shift_of_that_barrier_eV": {"HSE06": -0.08, "LAK": -0.06, "r²SCAN": -0.07, "PBEsol": -0.08}, "agreement_of_the_functionals": {"formation_energy": "the same sign in all, with a spread of 0.07 eV, or 8% of its mean size", "shift_of_the_barrier": "the same sign in all, with a spread of 0.02 eV, or 28% of its mean size"}, "relaxed_structure": {"r²SCAN": {"bonds_angstrom": {"Nb246": {"O84": 1.88, "O103": 1.91, "O115": 2.06, "O189": 2.26, "Mo74": 2.8}}, "new_bonds_between_host_atoms_angstrom": {"Mo73–O103": 2.12, "O84–Al148": 1.86, "O94–Al141": 2.07, "O99–Al159": 2.09, "Al203–O210": 1.94}, "broken_bonds_angstrom": {"Mo73–O84": 3.7, "Mo74–O84": 3.82, "O98–Al203": 2.59, "O103–Al125": 3.01, "O126–Al228": 2.38, "Al135–O198": 2.71, "Al153–O210": 2.71, "O161–Al215": 3.37}, "largest_move_of_a_host_atom_angstrom": {"within 5 Å": 1.98, "beyond": 1.05}, "near_atoms_angstrom": {"Nb246": [0.0, 0.0, 0.0], "O84": [0.73, 1.72, -0.16], "O103": [1.25, -1.43, -0.2], "O115": [-1.61, -0.09, 1.28], "O189": [0.82, -0.29, 2.09], "Mo74": [-1.52, -0.52, -2.29], "Mo73": [1.13, -1.25, -2.31], "Mo69": [0.86, 1.46, -2.35], "Al153": [-0.7, -0.03, 2.86], "O133": [3.12, 0.94, -0.01], "O110": [-1.33, -3.03, -0.07], "O169": [-3.08, -1.01, -0.91], "Al148": [2.36, 2.46, 0.36], "Al238": [-3.29, -0.75, 0.94], "Mo70": [-1.78, 2.17, -2.24], "Al199": [2.54, -2.64, -0.18], "Al143": [2.28, -0.5, 3.03]}}}, "other_minima_without_the_electronic_search": {"r²SCAN": [{"eV_higher": 1.4, "bonded_to": "five O and one Mo"}, {"eV_higher": 1.74, "bonded_to": "five O"}, {"eV_higher": 1.84, "bonded_to": "five O and one Mo"}]}, "electrons": {"HSE06": {"oxide_edges_nearest_the_defect_in_the_clean_stack_eV": {"valence": -3.57, "conduction": 1.87}, "those_edges_as_the_layer_of_defects_shifts_them_eV": {"valence": -3.63, "conduction": 1.81}, "peaks_that_it_adds_in_that_gap": [{"eV": -1.1, "state": "filled", "states_on_the_near_atoms": 0.5, "mostly_on": ["Nb246", "O103"]}], "bader_electrons_gained_by_the_electrode": 0.34, "bader_charges": {"Nb246": 2.07, "O84": -1.31, "O103": -1.39, "O115": -1.58, "O189": -1.64, "Mo74": 0.13}, "their_changes_from_the_clean_stack": {"O84": 0.14, "O103": 0.34, "O115": 0.14, "O189": 0.08, "Mo74": -0.32}, "spin_on_the_near_atoms_muB": 0.0, "shift_of_the_oxide's_bands_eV_by_distance_from_that_interface": {"4 Å": -0.06, "7 Å": 0.0, "10 Å": 0.08, "12 Å": 0.1, "15 Å": 0.06}}, "LAK": {"oxide_edges_nearest_the_defect_in_the_clean_stack_eV": {"valence": -2.86, "conduction": 1.62}, "those_edges_as_the_layer_of_defects_shifts_them_eV": {"valence": -2.92, "conduction": 1.56}, "peaks_that_it_adds_in_that_gap": [{"eV": -0.88, "state": "filled", "states_on_the_near_atoms": 0.6, "mostly_on": ["Nb246", "O103"]}], "bader_electrons_gained_by_the_electrode": 0.34, "bader_charges": {"Nb246": 2.06, "O84": -1.31, "O103": -1.39, "O115": -1.59, "O189": -1.65, "Mo74": 0.14}, "their_changes_from_the_clean_stack": {"O84": 0.15, "O103": 0.35, "O115": 0.14, "O189": 0.08, "Mo74": -0.3}, "spin_on_the_near_atoms_muB": 0.0, "shift_of_the_oxide's_bands_eV_by_distance_from_that_interface": {"4 Å": -0.05, "7 Å": 0.0, "10 Å": 0.12, "12 Å": 0.11, "15 Å": 0.05}}, "r²SCAN": {"oxide_edges_nearest_the_defect_in_the_clean_stack_eV": {"valence": -2.85, "conduction": 1.53}, "those_edges_as_the_layer_of_defects_shifts_them_eV": {"valence": -2.9, "conduction": 1.47}, "peaks_that_it_adds_in_that_gap": [{"eV": -0.88, "state": "filled", "states_on_the_near_atoms": 0.6, "mostly_on": ["Nb246", "O103"]}], "bader_electrons_gained_by_the_electrode": 0.36, "bader_charges": {"Nb246": 2.02, "O84": -1.3, "O103": -1.38, "O115": -1.58, "O189": -1.64, "Mo74": 0.13}, "their_changes_from_the_clean_stack": {"O84": 0.14, "O103": 0.36, "O115": 0.15, "O189": 0.09, "Mo74": -0.31}, "spin_on_the_near_atoms_muB": 0.0, "shift_of_the_oxide's_bands_eV_by_distance_from_that_interface": {"4 Å": -0.06, "7 Å": 0.0, "10 Å": 0.1, "12 Å": 0.11, "15 Å": 0.06}}, "PBEsol": {"oxide_edges_nearest_the_defect_in_the_clean_stack_eV": {"valence": -2.52, "conduction": 1.1}, "those_edges_as_the_layer_of_defects_shifts_them_eV": {"valence": -2.58, "conduction": 1.04}, "peaks_that_it_adds_in_that_gap": [{"eV": -0.79, "state": "filled", "states_on_the_near_atoms": 0.6, "mostly_on": ["Nb246", "O103"]}], "bader_electrons_gained_by_the_electrode": 0.36, "bader_charges": {"Nb246": 1.93, "O84": -1.25, "O103": -1.33, "O115": -1.53, "O189": -1.59, "Mo74": 0.13}, "their_changes_from_the_clean_stack": {"O84": 0.14, "O103": 0.37, "O115": 0.15, "O189": 0.1, "Mo74": -0.31}, "spin_on_the_near_atoms_muB": 0.0, "shift_of_the_oxide's_bands_eV_by_distance_from_that_interface": {"4 Å": -0.06, "7 Å": -0.01, "10 Å": 0.07, "12 Å": 0.1, "15 Å": 0.05}}}, "run_times": ["search of the defect's forms with the learned potential PET-MAD (245 atoms): 250 s on 16 vCPUs (AMD EPYC).", "relaxation with r²SCAN, 8 runs (245 atoms): 64 to 1,390 s each on 16 vCPUs (AMD EPYC, AMD EPYC 9755, AMD EPYC 9R45, Intel Xeon 6975P-C).", "single point with r²SCAN, 4 runs (245 atoms): 315 to 1,158 s each on 16 vCPUs (AMD EPYC, AMD EPYC 9755, Intel Xeon 6975P-C).", "relaxations with a learned potential, and not DFT (245 atoms): 15 s on one shared H100.", "single point with HSE06 (245 atoms): 140 s on one H200.", "run in the DFT code that needed a larger machine (245 atoms): 1,772 s on 32 vCPUs (AMD EPYC).", "single point with HSE06 (245 atoms): 155 s on one H100.", "single point with LAK, 2 runs (245 atoms): 856 to 1,445 s each on 16 vCPUs (AMD EPYC, Intel Xeon).", "single point with PBEsol, 2 runs (245 atoms): 399 to 1,557 s each on 16 vCPUs (AMD EPYC, Intel Xeon)."]}